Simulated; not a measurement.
{"formula": "Sr3WO6", "space_group": "Cc", "property": "elastic stiffness", "method": {"name": "r²SCAN, from the stresses under small strains with the atoms relaxed, at 0 K", "program": "dft", "known_error": "In our tests of r²SCAN on semiconductors and insulators without moments, the bulk modulus was typically 6% from the measured one (167 crystals), and the shear modulus 4%, mostly too high (57)."}, "notes": ["The values leave out spin–orbit coupling.", "The remaining notes are on the crystal's structure and ground state.", "In a wide-gap oxide of Ti, V, Nb, Ta, Mo or W, the gap in r²SCAN is typically 0 to 15% below the measured edge of absorption, by our tests."], "caution": "Some of these results are doubtful; see the notes after them.", "values": {"bulk_modulus_GPa": null, "shear_modulus_GPa": null, "young_modulus_GPa": null, "poisson_ratio": null, "elastically_stable": null, "elastic_constants_GPa": null, "density_g_per_cm3": 6.29}, "structure": {"cell": {"a": 10.074, "b": 17.693, "c": 10.182, "beta": 108.66}, "sites": [["Sr", "4a", 0, 0.0674, 0], ["Sr", "4a", 0.0606, 0.259, 0.8729], ["Sr", "4a", 0.0664, 0.1046, 0.3821], ["Sr", "4a", 0.1001, 0.4251, 0.4006], ["Sr", "4a", 0.3269, 0.4051, 0.124], ["Sr", "4a", 0.335, 0.2645, 0.6063], ["Sr", "4a", 0.3382, 0.0918, 0.1838], ["Sr", "4a", 0.4192, 0.223, 0.9697], ["Sr", "4a", 0.4344, 0.0756, 0.5438], ["W", "4a", 0.2027, 0.0846, 0.7504], ["W", "4a", 0.2052, 0.4179, 0.7557], ["W", "4a", 0.2107, 0.2542, 0.2606], ["O", "4a", 0.0429, 0.382, 0.6104], ["O", "4a", 0.049, 0.0235, 0.7591], ["O", "4a", 0.0768, 0.156, 0.6282], ["O", "4a", 0.0905, 0.4148, 0.8762], ["O", "4a", 0.0923, 0.1701, 0.1723], ["O", "4a", 0.1028, 0.3165, 0.1215], ["O", "4a", 0.1184, 0.2708, 0.393], ["O", "4a", 0.1503, 0.4805, 0.1982], ["O", "4a", 0.2006, 0.137, 0.9156], ["O", "4a", 0.2052, 0.0276, 0.5826], ["O", "4a", 0.2728, 0.316, 0.8165], ["O", "4a", 0.3098, 0.4119, 0.6287], ["O", "4a", 0.3197, 0.1755, 0.3923], ["O", "4a", 0.3421, 0.333, 0.3598], ["O", "4a", 0.3403, 0.0122, 0.8515], ["O", "4a", 0.3435, 0.2375, 0.1661], ["O", "4a", 0.3542, 0.4579, 0.9083], ["O", "4a", 0.3646, 0.1434, 0.7425]], "relaxed_in": "r²SCAN", "starting_structure": "a calculated one from the Materials Project"}, "ground_state": {"method": "r²SCAN", "program": "dft", "energy_above_hull_meV_per_atom": 0, "magnetic_order": "none"}, "notes_on_the_results": {"notes": ["A strain of about 1% moves atoms by up to 0.43 Å, too far for the stresses to be taken as linear in it, so there are no reliable elastic constants. The crystal is very soft along that motion, or unstable. Atoms of the site O1, counting that element's sites in the structure's order, move furthest, one of them roughly along [011], under the strain ε₂ = −1%, ε₄ = +1.5% (x along a and y in the plane of a and b).", "A linear fit to the stresses all the same gives, in GPa, C₁₁ = 183, C₁₂ = 81.9, C₁₃ = 73.7, C₂₂ = 153, C₂₃ = 68.6, C₃₃ = 178, C₄₄ = 25.0, C₅₅ = 42.0, C₆₆ = 33.6, C₁₅ = 2.1, C₂₅ = −9.5, C₃₅ = −9.7, C₄₆ = −22.8 (atoms relaxed under strains of about 1%, x along a and y in the plane of a and b). Hill's mean of those gives a bulk modulus of 106 GPa and a shear modulus of 29.7 GPa. These numbers may be far off, and don't count as results."]}, "run_times": {"this_property": ["r²SCAN relaxation in a fixed cell for the elastic constants, 8 runs (60 atoms, 3×3×3 k-mesh): from 93 s (5 steps) to 3.2 min (7 steps) on 16 vCPUs (AMD EPYC), summing to 20 min."]}}